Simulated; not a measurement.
{"formula": "Ag3SnTe4", "space_group": "Pmn2_1", "property": "Bader charges", "method": {"name": "r²SCAN+rVV10, with Bader's analysis of the density", "program": "our DFT code", "known_error": "In our tests on over 100 crystals, our DFT code's and VASP's mean charges of an element differed by 0.01 e in the median, and by about 0.3 e at most, in perchlorates, where our DFT code's match a calculation with all the electrons."}, "notes": ["A Bader charge is not an oxidation state: in a salt it's usually smaller, and in an alloy it also counts how the atoms share the space.", "Our own script averages the atoms' charges, and gives any maximum of the density on a bond between two like atoms of a non-metal or metalloid to those atoms.", "Electrons between the atoms, as in an electride, count as an atom's unless the density has a maximum there.", "The values leave out spin–orbit coupling."], "caution": "The crystal's structure or ground state is in some doubt; see the notes after the results.", "values": {"mean_charges_e": {"Ag": 0.13, "Sn": 0.78, "Te": -0.29}, "mean_basin_volumes_Å3": {"Ag": 24.9, "Sn": 26.5, "Te": 38.9}}, "structure": {"cell": {"a": 8.823, "b": 7.759, "c": 7.495}, "sites": [["Ag", "2a", 0, 0.1604, 0], ["Ag", "4b", 0.2483, 0.3297, 0.4923], ["Sn", "2a", 0, 0.8343, 0.499], ["Te", "2a", 0, 0.1678, 0.634], ["Te", "2a", 0, 0.8303, 0.1272], ["Te", "4b", 0.2473, 0.3397, 0.1275]], "relaxed_in": "r²SCAN+rVV10", "starting_structure": "a calculated one from the Alexandria database"}, "ground_state": {"method": "r²SCAN+rVV10", "program": "our DFT code", "energy_above_hull_meV_per_atom": 51, "magnetic_order": "none"}, "notes_on_the_results": {"notes": ["The remaining notes are on the crystal's structure and ground state.", "Another structure of this formula, one from Alexandria in space group I-42m, lies 6 meV per atom below the crystal."]}, "run_times": {"this_property": ["Our DFT code, r²SCAN+rVV10 single point with Bader charges (16 atoms, 200 k-points): 70 s on 16 vCPUs (Intel Xeon)."]}}